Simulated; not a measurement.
{"formula": "Zr2Cr4Si5", "space_group": "Ibam", "property": "electric field gradients and quadrupole couplings", "method": {"name": "r²SCAN", "program": "dft", "known_error": "In our tests on 74 crystals, none a known magnet or with a U, 83 quadrupole couplings lay typically 10% from the measured ones, but small ones can be far off, and in four salts with nearly degenerate d orbitals Fe's Mössbauer splittings were mostly 1.6 to 3 times too large."}, "notes": ["The gradients are for atoms at rest. Vzz is the tensor's principal value of largest size. A coupling is the size of eQVzz/h, for the isotope's tabulated quadrupole moment Q (Stone, IAEA, INDC(NDS)-0833, 2021). A site's number counts its element's sites in the structure's order.", "The gradients are those of the magnetic state, whose order, uneven filling of the orbitals or slight distortion can give a site a gradient or an asymmetry that the structure's symmetry forbids. Where it makes a site's atoms differ, the largest is given. An NQR line leaves out the hyperfine field of that order, which would split it.", "The remaining notes are on the crystal's structure and ground state.", "r²SCAN puts the magnetic metals Cr, Fe and Co too low in energy beside many of their compounds, so one that has been made can seem unstable, most of all where that element is among its competing phases.", "r²SCAN can give a metal moments that are too large, or that the real one lacks, and can choose the wrong order."], "caution": "Some of these results are doubtful; see the notes after them.", "structure": {"cell": {"a": 7.671, "b": 16.182, "c": 4.983}, "sites": [["Zr", "8j", 0.1226, 0.1416, 0], ["Cr", "8g", 0, 0.3098, 0.25], ["Cr", "8j", 0.2456, 0.4391, 0], ["Si", "4a", 0, 0, 0.25], ["Si", "8j", 0.0744, 0.5633, 0], ["Si", "8j", 0.2062, 0.7882, 0]], "relaxed_in": "r²SCAN", "starting_structure": "a measured one from the Crystallography Open Database"}, "values": {"sites": {"Zr": {"Vzz_1e21_V_per_m2": -3.14, "asymmetry": 0.43, "isotope": "91Zr", "quadrupole_coupling_size_MHz": 13.3, "highest_NQR_line_MHz": 3.87}, "Cr1": {"Vzz_1e21_V_per_m2": 1.53, "asymmetry": 0.83, "Vzz_axis": "at 79° to its shortest bond (to Si)", "isotope": "53Cr", "quadrupole_coupling_size_MHz": 5.54, "highest_NQR_line_MHz": 3.07}, "Cr2": {"Vzz_1e21_V_per_m2": -4.34, "asymmetry": 0.62, "Vzz_axis": "at 26° to its shortest bond (to Si)", "isotope": "53Cr", "quadrupole_coupling_size_MHz": 15.8, "highest_NQR_line_MHz": 8.37}, "Si1": {"Vzz_1e21_V_per_m2": 3.31, "asymmetry": 0.18}, "Si2": {"Vzz_1e21_V_per_m2": 4.71, "asymmetry": 0.55}, "Si3": {"Vzz_1e21_V_per_m2": 2.79, "asymmetry": 0.19}}}, "ground_state": {"method": "r²SCAN", "program": "dft", "energy_above_hull_meV_per_atom": 18, "magnetic_order": "antiferromagnetic"}, "notes_on_the_results": {"notes": ["By Löwdin's projections, Cr1's d orbitals hold 5.24 electrons, and dxy + dx²−y² − (dxz + dyz)/2 − dz² is −0.03, with z along the axis of Vzz; Cr2's d orbitals hold 5.32 electrons, and dxy + dx²−y² − (dxz + dyz)/2 − dz² is −0.13, with z along the axis of Vzz. These counts move charge from anions to cations, so they compare only between sites with like neighbours, and to about 0.03 electron. A positive imbalance makes Vzz more positive, but uneven p orbitals, which aren't counted, often outweigh it.", "At Zr, Si1, Si2 and Si3, a coarser mesh of k-points may change the gradient by up to a quarter, or by 0.04 × 10²¹ V/m² where it is small.", "Where the asymmetry is near 1, Vzz's sign and axis say little.", "The remaining notes are on the crystal's structure and ground state.", "In its magnetic order, a distortion shifts atoms by up to 0.03 Å, which is averaged out in the structure that is given."]}, "run_times": {"this_property": ["r²SCAN single point with electric field gradients, 2 runs (22 atoms, spin-polarised): 2.4 min (320 k-points) and 5.7 min (648 k-points) on 16 vCPUs (AMD EPYC).", "r²SCAN single point (22 atoms, 320 k-points, spin-polarised): 5.9 min on 16 vCPUs (Intel Xeon).", "Together these used 3.7 vCPU-hours."]}}